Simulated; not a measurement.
{"step": "Si2Cl6* → 2 SiCl3*", "face": "TiSi(210)", "about": "Part of a network of reactions for the thermal atomic layer deposition of TiSi on itself. The slab was cut from the crystal at rev-vdW-DF2's lattice (a = 6.520, b = 3.632, c = 4.994 Å), and is 8.2 Å thick, with its lowest 56% of atoms held and Si outermost. In rev-vdW-DF2 it had the lowest surface energy of 38 endings of 9 low-index faces that aren't polar, each in its smallest cell, at chemical potentials midway between those of the film's equilibria with its two neighbouring solids. In rev-vdW-DF2's tests of this slab with Cl, CO and an adatom, a finer k-mesh than the energies' moved an energy of adsorption by up to 0.005 eV (0.3%), a wider cell (where the site was the same) by 0.006 eV (0.4%), and more held layers by 0.03 eV (1.6%), where the percentages are of those energies' mean size.", "method": "Plane-wave PAW DFT in our DFT code. rev-vdW-DF2 made the structures and vibrations, from starts that learned potentials proposed, and r²SCAN+rVV10, optB88-vdW and RPBE are single points on those structures. optB88-vdW is close kin to rev-vdW-DF2, so their agreement shows little, and RPBE has no dispersion, so it binds large fragments too weakly. A star marks what is adsorbed. Each fragment is alone in its cell on a clean face, where a film that grows is crowded and rough. Energies are electronic, with no zero-point energy unless they say so. The slab is Ti32Si32, with its lowest 36 atoms held, in a cell of 0.97 nm² by 27.5 Å, with a dipole correction. Its k-mesh is 2×2 shifted for structures and 3×3 shifted for energies, which are extrapolated from a Gaussian smearing of 0.2 eV. Each energy had a search for lower electronic states. rev-vdW-DF2's also tested for a magnet, and the other methods have spin only where it found one. Wavenumbers are with the slab held still, so by the reduced mass the stretch of a bond to one of its atoms is too low, by up to about half where that atom is much the lighter. Reactants and products are each at their lowest found, and apart, from runs that aren't among those timed here. For a metal complex that any cycle doses, a whole silane, H2, O2, O3 and N2O, that is only among the forms in which it lands from the gas. Free molecules and solids were relaxed in rev-vdW-DF2 too, in cells and meshes of their own, and each method has one cutoff for them and the slab. Atoms count as bonded within 1.22 times the sum of their covalent radii plus 0.1 Å, and hollows of different stacking aren't told apart.", "search": "The learned potential PET-MAD began 18 scans and 40 guesses with the bonds half made, and refined the lowest, which it also tried at 24 other places. Another learned potential climbed from 32 copies of the lowest tops. DFT tried 2 of the lowest paths, and a lower one may exist. Moves between sites and conformers are taken to be faster than the step. One calculator jumped between all these structures, which is the likely cause of any warning on its trajectory's energy.", "known_errors": ["Against 15 barriers of small molecules on Ru, Rh, Ir and NiAl, derived from measurements (three are those of functionals that match molecular beams, one of them RPBE), the mean absolute error was 0.41 eV (46% of the mean size) in rev-vdW-DF2, 0.50 (55%) in r²SCAN+rVV10, 0.35 (39%) in optB88-vdW and 0.16 (18%) in RPBE. On average rev-vdW-DF2 put the 7 from the gas 0.56 eV (77%) too low, the 5 splittings on the surface 0.29 eV (31%) too low and the 3 recombinations 0.28 eV (22%) too high. In rev-vdW-DF2, 29 differences between them of over 0.2 eV (0.87 on average) were 58% off, and 86% had the right sign. So rev-vdW-DF2 missed our pass mark (0.2 eV and 25%, with differences under 50% off and 85% right in sign). RPBE met it. Trends between faces are barely tested. No measured case had a halogen, a precursor or a large ligand, or was on Mo or a silicide.", "A random 162 steps were searched again on PET-MAD alone, about three times as hard and from another seed. In rev-vdW-DF2 its top was over 0.1 eV lower (about 14% of a typical barrier) in 24, and that much higher in 11. Only 10 of the lower ones were converged saddles that lead to the products, and those were at most 0.5 eV lower.", "As a test of the program alone, VASP made r²SCAN+rVV10 single points on the same structures for 1099 steps of smaller fragments without spin. Its barriers differed from our DFT code's by a mean 0.004 eV (0.6% of their mean size), and by at most 0.03."], "outcome": "The top is a saddle that was converged on DFT's forces, with a negative curvature along its mode. DFT relaxations from its two sides gave the structures before and after it. Those could stop at 0.05 eV/Å, so either may be a shelf and no true minimum. It's the highest point of a path of several stages, not all of which DFT followed.", "top_above_the_reactants_eV": {"rev-vdW-DF2": 0.38, "r²SCAN+rVV10": 0.68, "optB88-vdW": 0.39, "RPBE": 0.71, "range": "0.33 eV, 61% of their mean size (0.30 eV without RPBE)"}, "top_above_the_free_molecule_eV": {"rev-vdW-DF2": -0.61, "r²SCAN+rVV10": -0.3, "optB88-vdW": -0.72, "RPBE": 1.26, "range": "1.98 eV, 274% of their mean size (0.42 eV without RPBE)", "signs": "differ, but only by RPBE's"}, "reaction_energy_eV": {"rev-vdW-DF2": -2.28, "r²SCAN+rVV10": -2.06, "optB88-vdW": -2.16, "RPBE": -1.8, "range": "0.48 eV, 23% of their mean size (0.22 eV without RPBE)", "signs": "agree"}, "rates": {"about": "By transition-state theory, at kT/h over the highest in free energy of the top and the two sides, with no tunnelling, diffusion or count of equivalent paths. Where two fragments meet, a constant is per site, and is to be multiplied by both coverages. The adsorbate's atoms vibrate harmonically on a rigid slab, with imaginary modes and those under 50 cm⁻¹ raised to that, which understates the entropy of what is loosely bound.", "°C": [200, 300, 400], "forward": {"rev-vdW-DF2_zero_point_change_to_the_top_eV": -0.05, "rev-vdW-DF2_prefactor_over_the_top_at_300_°C_per_s": "3.0e+12", "log10_rate_constant_per_s": {"rev-vdW-DF2": [8.9, 9.6, 10.1], "r²SCAN+rVV10": [5.7, 7.0, 7.8], "optB88-vdW": [8.8, 9.5, 10.0], "RPBE": [5.4, 6.7, 7.6], "range": [3.5, 2.9, 2.5], "range_without_RPBE": [3.2, 2.6, 2.3]}}, "backward": {"rev-vdW-DF2_zero_point_change_to_the_top_eV": -0.01, "rev-vdW-DF2_prefactor_over_the_top_at_300_°C_per_s": "6.7e+12", "log10_rate_constant_per_s": {"rev-vdW-DF2": [-15.4, -10.5, -7.0], "r²SCAN+rVV10": [-16.3, -11.2, -7.6], "optB88-vdW": [-14.2, -9.5, -6.2], "RPBE": [-13.9, -9.2, -5.9], "range": [2.4, 2.0, 1.7], "range_without_RPBE": [2.1, 1.7, 1.4]}}, "from_the_gas": {"about": "Of an ideal gas that is trapped at every collision, and then either leaves or takes this step, on 15 sites a nm².", "collisions_per_site_and_s_at_10_Pa": [4900.0, 4500.0, 4100.0], "log10_chance_per_collision": {"rev-vdW-DF2": [0.0, -0.1, -0.4], "r²SCAN+rVV10": [-1.8, -2.2, -2.4], "optB88-vdW": [0.0, 0.0, -0.1], "RPBE": [-18.5, -16.0, -14.2], "range": [18.5, 16.0, 14.1], "range_without_RPBE": [1.8, 2.2, 2.3]}}}, "in_rev-vdW-DF2": {"apart": {"Si2Cl6*": "Cl to 1 Ti (×2)", "SiCl3*": "Cl to 1 Ti (×2); Si to 1 Ti"}, "along_the_path": {"before": {"eV_against_the_top_on_the_structures_mesh": -0.33, "parting_Si2–Si5_Å": 2.39, "bonded": "Cl to 1 Ti (×3); Si to 1 Si"}, "top": {"eV_against_the_top_on_the_structures_mesh": 0.0, "parting_Si2–Si5_Å": 2.74, "bonded": "Cl to 1 Ti (×3); Si to 1 Si"}, "after": {"eV_against_the_top_on_the_structures_mesh": -1.71, "parting_Si2–Si5_Å": 3.84, "bonded": "Si to 1 Ti; Cl to 1 Ti (×4); Si to 1 Si"}}, "at_the_top": {"bonds_to_the_slab_Å": {"Cl3–Ti(s)": [2.48], "Si5–Si(s)": [2.5], "Cl6–Ti(s)": [2.5], "Cl8–Ti(s)": [2.63]}, "own_bonds_Å": {"Cl1–Si2": 2.08, "Si2–Cl3": 2.29, "Si2–Cl4": 2.16, "Si2–Si5": 2.74, "Si5–Cl6": 2.22, "Si5–Cl7": 2.12, "Si5–Cl8": 2.23}, "bader_charge_e": -1.0, "bader_charges_e": {"Cl1": -0.7, "Si2": 1.6, "Cl3": -0.69, "Cl4": -0.73, "Si5": 1.62, "Cl6": -0.7, "Cl7": -0.69, "Cl8": -0.71}, "work_function_eV": {"clean": 4.59, "with_it": 5.38}, "d_band_centre_of_the_bonded_atoms_when_clean_eV": 1.03, "largest_move_of_a_slab_atom_Å": 0.16, "wavenumbers_cm-1": "68i 42 52 53 60 63 76 96 108 114 135 142 155 167 192 204 217 228 286 312 362 391 460 502", "structure_Å": "Cl1 0.00 0.00 5.10; Si2 0.71 0.29 3.16; Cl3 -0.23 -1.56 2.19; Cl4 -0.69 1.80 2.49; Si5 2.99 -1.05 2.44; Cl6 5.12 -0.45 2.21; Cl7 3.14 -1.40 4.53; Cl8 3.09 -3.20 1.88; Ti(s) 0.15 -1.67 -0.27; Si(s) 2.47 -0.59 0.04; Ti(s) 5.17 -0.53 -0.29; Ti(s) 3.12 -3.02 -0.74"}}, "notes": ["Si2Cl6* is taken as it lands from the gas, with no full bond from its Si to the slab. A form with one may be much lower, and may be the one in which it lands on another face.", "In RPBE the reactant lies above the free molecule at this structure, so that method's rates here mean little."], "run_times": ["a search for a fragment's poses with the learned potential PET-MAD (72 atoms): 452 s on 16 vCPUs (AMD EPYC).", "a search for a step's saddles with the learned potential PET-MAD (72 atoms): 1,733 s on 16 vCPUs (Intel Xeon).", "rev-vdW-DF2 search for a saddle and its ends in our DFT code, with the learned potential PET-MAD choosing the steps (72 atoms): 604 s on 16 vCPUs (AMD EPYC).", "rev-vdW-DF2 relaxation of a slab in our DFT code (64 atoms): 52 s on 16 vCPUs (Intel Xeon).", "rev-vdW-DF2 single point on a slab in our DFT code, with a search for lower electronic states, 3 runs (64 to 72 atoms): 33 to 312 s each on 16 vCPUs (AMD EPYC, Intel Xeon).", "r²SCAN+rVV10 single point on a slab in our DFT code, with a search for lower electronic states, 2 runs (64 to 72 atoms): 89 to 118 s each on 16 vCPUs (AMD EPYC).", "optB88-vdW single point on a slab in our DFT code, with a search for lower electronic states, 2 runs (64 to 72 atoms): 43 to 79 s each on 16 vCPUs (Intel Xeon).", "RPBE single point on a slab in our DFT code, with a search for lower electronic states, 2 runs (64 to 72 atoms): 24 to 33 s each on 16 vCPUs (AMD EPYC).", "searches for saddles and their ends with a learned potential, and not DFT (72 atoms): 28 s on one shared H100.", "rev-vdW-DF2 force constants of an adsorbate by finite differences in our DFT code, 2 runs (72 atoms): 477 to 631 s each on 16 vCPUs (Intel Xeon)."]}